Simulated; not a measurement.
{"material": "amorphous Ca₆₈Zr₂₀B₇Mg₅", "nominal_atomic_percent": {"B": 7.0, "Ca": 68.0, "Mg": 5.0, "Zr": 20.0}, "how_its_cells_were_made": "The learned potential PET-MAD-S 1.6 cooled 6 melts of about 100 atoms (starting temperature 3600 to 4000 K) at 98 to 110 K/ps, with its pressure corrected to DFT's, to 45% of their starting temperature, and then to 300 K in a few ps. VASP, in r²SCAN at one k-point, without spin, then relaxed each glass's atoms and volume at 0 K. So fast a quench leaves more disorder than a real glass has, and the composition may really crystallise or unmix.", "caution": "Some of these results are doubtful; see the notes after them.", "cell": "Number 2 of 6. One cell's values scatter about the glass's.", "atoms_in_the_cell": {"B": 8, "Ca": 69, "Mg": 5, "Zr": 20}, "structure": {"method": "A learned potential's quench, relaxed in r²SCAN by VASP.", "cubic_cell_side_angstrom": 15.349, "positions_angstrom": {"B": [[9.02, 1.09, 5.0], [2.21, 0.05, 14.77], [6.74, 3.49, 1.05], [3.65, 15.32, 0.24], [7.61, 2.11, 1.62], [7.44, 6.09, 3.73], [7.48, 1.75, 4.94], [7.99, 5.26, 5.12]], "Ca": [[11.99, 5.39, 9.64], [4.93, 10.85, 1.24], [13.27, 1.52, 11.8], [0.13, 4.57, 11.09], [12.65, 8.96, 7.27], [15.3, 6.53, 7.99], [1.43, 9.43, 1.39], [2.76, 12.88, 7.31], [0.01, 14.37, 9.58], [1.04, 0.32, 5.7], [0.44, 10.1, 13.22], [15.22, 3.82, 5.14], [3.88, 0.25, 9.72], [10.44, 7.38, 0.98], [2.44, 12.89, 15.0], [11.92, 1.69, 15.21], [3.01, 12.34, 11.31], [4.91, 6.11, 9.02], [8.94, 11.71, 11.33], [11.34, 14.5, 8.94], [6.46, 11.98, 4.91], [6.01, 9.31, 10.78], [5.23, 6.44, 13.13], [12.65, 11.46, 10.44], [14.96, 12.66, 2.07], [3.44, 3.44, 11.75], [8.5, 5.82, 8.05], [6.22, 12.49, 8.82], [4.04, 9.43, 7.26], [8.69, 5.66, 12.17], [9.99, 8.55, 10.1], [13.64, 7.94, 11.47], [14.22, 7.17, 3.81], [6.09, 12.65, 13.61], [11.75, 10.42, 14.19], [9.54, 7.79, 5.3], [3.32, 3.08, 3.8], [2.33, 7.83, 10.89], [6.59, 3.03, 9.75], [0.47, 10.42, 9.02], [9.78, 11.44, 7.31], [11.7, 13.75, 1.04], [2.84, 12.47, 3.74], [1.89, 6.1, 14.28], [2.63, 3.22, 7.88], [10.16, 13.93, 4.41], [4.91, 0.28, 5.13], [14.13, 2.39, 8.32], [14.39, 13.45, 13.24], [11.88, 10.38, 3.3], [6.47, 3.04, 13.73], [13.87, 0.68, 3.06], [8.26, 0.15, 15.23], [10.16, 2.49, 9.42], [11.66, 1.39, 5.8], [8.47, 12.05, 1.4], [12.5, 4.23, 2.17], [7.17, 8.69, 3.0], [11.93, 5.1, 6.05], [14.11, 7.21, 0.1], [7.89, 0.16, 7.21], [10.84, 14.3, 12.75], [2.62, 6.37, 5.71], [0.57, 3.57, 1.72], [7.51, 15.3, 11.33], [12.01, 4.94, 13.45], [0.73, 9.85, 5.24], [13.68, 12.85, 6.15], [7.65, 9.06, 14.27]], "Mg": [[7.35, 9.09, 7.58], [5.94, 3.6, 6.41], [3.84, 9.62, 13.61], [15.02, 3.36, 14.05], [9.72, 2.35, 12.74]], "Zr": [[5.32, 1.53, 1.14], [9.75, 2.01, 2.96], [7.01, 3.61, 3.45], [2.08, 0.19, 1.93], [2.67, 2.37, 14.91], [4.97, 6.08, 3.39], [7.27, 5.89, 1.19], [5.05, 14.14, 1.73], [4.54, 7.63, 0.94], [4.26, 0.29, 13.38], [3.74, 8.75, 3.68], [7.45, 0.22, 3.1], [2.23, 6.39, 2.35], [8.95, 3.27, 5.99], [1.43, 0.7, 12.67], [4.51, 4.54, 0.92], [15.33, 0.56, 15.24], [9.1, 3.75, 0.67], [6.24, 6.67, 5.79], [9.61, 5.12, 3.39]]}}, "density": {"method": "The volume that VASP's r²SCAN gave after the learned potential's quench.", "known_error": "Against 31 measured amorphous metals it was 3% high on average, and its root-mean-square error in a change was 9%.", "g_per_cm3": 2.2}, "resistivity": {"method": "Calculated by the Kubo–Greenwood formula, in r²SCAN without spin, by our plane-wave PAW DFT code, at 500 eV on a shifted 3×3×3 mesh. The formula's delta function is broadened to a half-width of 0.1 eV at 1/e of its height. The conductivity is averaged over the axes. The structure is VASP's relaxed one, with no thermal motion, so the temperature enters only by the Fermi function. Spin–orbit coupling, localisation beyond the cell, and a real sample's impurities, voids and surfaces are left out.", "known_error": "It narrowly missed our bar on 93 measured amorphous metals with under 40% of Mn, Fe and Co. It was about 10% low on average, and the root-mean-square error of the logarithm was 26% (32% among films), against 53% for one constant. By a split made afterwards, the 71 that are based on transition metals give 21% against 28%, with 83% of clearly different pairs in the right order, where our bar is 85%. All ten that measure over 300 µΩ cm came out at 0.4 to 0.7 of that. Only one of the 93 held nitrogen, and none was a boride or phosphide of an early transition metal.", "cautions": ["Some of these results are doubtful; see the notes after them."], "at_300_k_microohm_cm": 115.0, "at_other_broadenings_microohm_cm": {"0.05 eV": 114.0, "0.2 eV": 127.0, "0.4 eV": 164.0}, "notes_on_the_results": {"cautions": ["In this cell, the program found no broadening at which the conductivity is level at 300 K.", "Among the checked alloys that were calculated at 100 to 200 µΩ cm, one constant did as well as this method (22%), so a small difference from another such alloy may not be real."]}}, "density_of_states": {"method": "Our sums over the same levels, in r²SCAN without spin, by our plane-wave PAW DFT code, each broadened by exp(−x²/s²) with s = 0.15 eV, and counting both spins.", "known_error": "It wasn't checked against measurements. A measured Sommerfeld coefficient is larger than the bare one, by the electrons' coupling to vibrations and spins.", "at_the_fermi_level_per_ev_and_atom": 1.1}, "notes_on_the_results": {"caution": ["Some or all of this alloy's cells have partly unmixed, into domains about as wide as a cell. So the values can depend on the cell's size, and needn't be a uniform glass's."]}, "run_times": ["r²SCAN ground state and Kubo–Greenwood sums in our DFT code (102 atoms): 750 s on 16 vCPUs (AMD EPYC)."]}